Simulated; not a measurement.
{"formula": "Y2MgMnO6", "space_group": "C2/m", "property": "magnetocrystalline anisotropy and orbital moments", "method": {"name": "r²SCAN with spin–orbit coupling, in the projected form, by second variation", "program": "dft", "known_error": "On insulators with first-row d³ or high-spin d⁵ ions in our tests, it missed the measured anisotropy by up to 0.35 meV per magnetic atom. On eight of those in the DFT code, second variation missed by up to 0.13 meV, which was half of that crystal's measured value, and gave the wrong sign for one with a tiny anisotropy. r²SCAN has no unique form for spins that can tilt. On 60 random magnets with small cells, in the DFT code but with older PAW data and coarser k-meshes, the spin–orbit part in its multicollinear form, which we trust less, differed from the projected form's by a median of 21%, and had the other sign for 6. In the projected form, second variation came within 10% of self-consistent runs for 56 of the 58 of those that had both."}, "notes": ["These values belong to the calculated collinear order, which may well not be the real one, and another order would have others.", "Spin–orbit coupling is added to the collinear state by second variation. In r²SCAN the spin moments within atomic spheres are Mn ±2.47 μB. This calculation leaves out the U, so its moments and gap differ from the ground state's. Without spin–orbit coupling, and on a rough k-mesh, the gap is about 3.1 eV.", "The anisotropy is for 0 K, and includes the dipolar energy. We haven't tested the orbital moments against measurements.", "The remaining notes are on the crystal's structure and ground state.", "In our tests on oxides, the gap in r²SCAN with a U missed measured ones by 0.5 eV on average, and was about as often too wide as too narrow.", "r²SCAN+U can choose the wrong magnetic order, or give one to a crystal that really has none."], "caution": "Some of these results are doubtful; see the notes after them.", "values": {"anisotropy_constant_MJ_per_m3": 0.019, "anisotropy_energy_meV_per_magnetic_atom": 0.013, "easy_axis": "[0.03 1 0.20]", "hard_axis": "[−0.25 −0.20 1]", "direction_is_clear_of_the_known_error": false, "orbital_moments_μB": {"spins along [0.03 1 0.20]": {"Mn": -0.015}, "spins along [0.73 −0.10 1]": {"Mn": -0.014}}}, "structure": {"cell": {"a": 9.269, "b": 5.312, "c": 5.358, "beta": 124.35}, "sites": [["Y", "4i", 0.2486, 0, 0.7279], ["Mg", "2a", 0, 0, 0], ["Mn", "2d", 0, 0.5, 0.5], ["O", "4i", 0.2624, 0, 0.1562], ["O", "8j", 0.0608, 0.2553, 0.3206]], "relaxed_in": "r²SCAN+U (U = 1.7 eV on Mn)", "starting_structure": "a calculated one from the Alexandria database"}, "ground_state": {"method": "r²SCAN+U", "program": "dft", "energy_above_hull_meV_per_atom": 49, "magnetic_order": "antiferromagnetic"}, "notes_on_the_results": {"notes": ["In the calculated order, spins are opposed in all of the Mn–Mn pairs at 5.31 Å and in half at 5.34 Å. The real crystal's pattern can be another.", "The easiest direction comes out as [0.03 1 0.20]. Spins along [0.73 −0.10 1] cost 0.0128 meV per magnetic atom more, and along [−0.25 −0.20 1], the hardest, 0.0377. The barrier between the first two is K = 0.0188 MJ/m³. K is less than semilocal functionals usually miss by in an insulator, so which direction is easier isn't settled. The order has less symmetry than the crystal, and this is for the domain whose spins are reversed by the shortest step along [110] and kept by that along [1 −1 0].", "In meV per magnetic atom, the energy along [0.73 −0.10 1] less that along [0.03 1 0.20] is made of +0.0160 from spin–orbit coupling in second variation and −0.0032 from the dipolar fields between the atoms (without a sample's shape). Half the change in each element's spin–orbit energy is Y +0.0007, Mg +0.0000, Mn +0.0159, O −0.0005. That splits what two elements cause together equally between them, and would add up to the first part if second order were exact.", "Orbital moments are means over a site's atoms, projected on orthogonalised (Löwdin) atomic orbitals, in second variation, and positive where parallel to the atom's spin.", "The dipolar part is summed over the spin density of the run without spin–orbit coupling. It leaves out each atom's field on itself, taking an atom to be all the points that lie nearest to it. With touching spheres as the atoms, it would be −0.0034 meV per magnetic atom, in place of −0.0032.", "In its projected form, r²SCAN sees the spin density only along the direction that is being tested, so a tilt of the spins away from that direction has no exchange field.", "The finest k-mesh has 384 points, with a smearing of 0.05 eV. The directions are compared by their free energies at that smearing. The PAW data and the cutoff, of 594 eV, are the defaults of the DFT code.", "The remaining notes are on the crystal's structure and ground state.", "The crystal lies 49 meV per atom above another structure of this formula, one from Alexandria in space group P2_1/c."]}, "run_times": {"this_property": ["r²SCAN single point (20 atoms, 48 k-points, spin-polarised): 28 s on 4 vCPUs (Intel Xeon).", "NumPy and SciPy, dipolar sum over the spin density: 15 s on 4 vCPUs (Intel Xeon).", "r²SCAN single point with force-theorem magnetic anisotropy, continued from the converged state, 2 runs (20 atoms, 48 k-points, spin-polarised): 94 s and 5.1 min (384-point k-mesh for the non-self-consistent bands) on 4 vCPUs (Intel Xeon).", "Together these used 30 vCPU-minutes."]}}